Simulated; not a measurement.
{"molecule": "TaBr4", "what": "The cross section and rate for the ionisation of tantalum tetrabromide by electrons, with its polarisability, in the gas", "formula": "Br4Ta", "about": "Each species is calculated as one molecule in vacuum, in its lowest form found. Molecules are chosen to fill series, and some have never been made.", "series": ["The ions of MBr4, in the gas", "The ions of TaX4, in the gas", "The ions of TaCl₄₋ₙBrₙ, in the gas", "The ions of TaBrₙ, in the gas"], "method": {"structure": "The lowest form found of the neutral, a doublet, from starts that the learned potential OrbMol-v2 proposed. It was relaxed in ωB97X-D3(BJ), in PySCF.", "cross_section": "The binary-encounter-Bethe (BEB) model of Kim and Rudd (Phys. Rev. A 50, 3954), a formula with no fitted constant, on the binding and kinetic energies of Hartree–Fock orbitals from PySCF 2.15.1. Those are in def2-TZVP. The level with the largest share (90%) of the orbital that ωB97X-D3(BJ)'s ion lacks is moved to ωB97M-V's vertical ionisation energy, as is any that lies above that, and the others keep Hartree–Fock's energies, which are often too deep. The rates depend strongly on those levels, so they're rougher than the peak. It's the total over all the ions that a collision gives, but leaves out excitation followed by autoionisation. Orbitals of like energies are listed together. Atoms beyond Ne have that basis uncontracted, and SBKJC core potentials, after Huo and Kim (Chem. Phys. Lett. 319, 576). Ionisation from those cores is left out.", "on_G₀W₀'s_levels": "The same sum, on ωB97X-D3(BJ)'s orbitals in that basis, with their binding energies from PySCF's G₀W₀ (density-fitted, by analytic continuation), and with no level moved. Each estimates a band of the photoelectron spectrum, without spin–orbit coupling, though beyond about 20 eV a real band often breaks up into satellites. Levels that DFT puts deeper than 40 eV only keep DFT's energies, and are marked so. A level's make-up is Löwdin's, in the free atoms' orbitals. Each spin has levels of its own, which only roughly stand for the ion's multiplets.", "dipole_and_polarisability": "ωB97M-V without its VV10 term, in PySCF, with all electrons in x2c-TZVPPall and diffuse functions. The polarisability is the electronic part alone, from the dipole in small static fields."}, "checks_against_measurements": ["On 1 measured peak cross section of a transition metal's compound, BEB on Hartree–Fock's levels is off by 0.30 Å² (2.0%), but that is too few to judge. BEB on G₀W₀'s levels is off by 9.7%.", "The rates, and the cross sections away from the peak, aren't checked.", "On 23 measured first photoelectron bands of transition metals' compounds (mostly closed shells), G₀W₀ is off by a mean of 0.25 eV (2.6%) and at most 0.7 eV, which passes the limit of 5% that was set beforehand. Their deeper levels aren't checked.", "On 16 measured polarisabilities (of hydrides, halides, three metallocenes and OsO4), ωB97M-V is off by a mean of 0.31 Å³ (3.6%), which passes the limit of 6% that was set beforehand, as do its trends. It had no case like this one, so this counts as unchecked."], "vertical_ionisation_energy_eV": {"ωB97M-V": 7.38, "PBE0-D3(BJ)": 7.18, "r²SCAN-D4": 7.03, "B2GP-PLYP-D3(BJ)": 6.95, "CCSD(T)": 7.09}, "Hartree–Fock_orbitals_[binding_eV,kinetic_eV,electrons]": [[9.2, 36.5, 1, "moved to the ionisation energy"], [11.6, 18.8, 4], [11.7, 18.7, 2], [12.6, 17.1, 5], [12.8, 17.0, 2], [13.3, 17.2, 2], [13.5, 22.5, 4], [13.9, 22.9, 2], [14.2, 24.3, 1], [14.7, 18.9, 2], [28.5, 14.2, 8], [50.5, 46.9, 1], [52.2, 46.5, 4], [53.3, 46.0, 1], [91.0, 36.0, 2]], "BEB_cross_section_Å²": {"8 eV": 0.0755, "10 eV": 0.33, "12 eV": 0.687, "15 eV": 3.34, "20 eV": 8.53, "30 eV": 14.5, "50 eV": 18.6, "70 eV": 19.0, "100 eV": 17.9, "200 eV": 13.6, "500 eV": 7.69, "1000 eV": 4.59}, "its_peak": {"eV": 64, "Å²": 19.0}, "BEB_rate_coefficient_for_Maxwellian_electrons_m³_per_s": {"kT = 2 eV": {"value": 6.3e-16, "with_the_methods'_highest_and_lowest_ionisation_energies": [6.3e-16, 7.4e-16]}, "kT = 3 eV": {"value": 4.7e-15, "with_the_methods'_highest_and_lowest_ionisation_energies": [4.7e-15, 5.1e-15]}, "kT = 5 eV": {"value": 3e-14, "with_the_methods'_highest_and_lowest_ionisation_energies": [3e-14, 3.1e-14]}, "kT = 10 eV": {"value": 1.5e-13, "with_the_methods'_highest_and_lowest_ionisation_energies": [1.5e-13, 1.5e-13]}}, "on_G₀W₀'s_levels": {"G₀W₀_levels_[binding_eV,kinetic_eV,electrons,make-up]": [[7.2, 38.3, 1, "57% Ta 5d, 40% Br 4p"], [10.9, 19.0, 6, "100% Br 4p"], [11.8, 17.4, 5, "93% Br 4p"], [11.9, 17.3, 2, "95% Br 4p"], [12.4, 18.0, 2, "74% Br 4p, 25% Ta 5d"], [12.4, 22.4, 3, "72% Br 4p, 24% Ta 5d"], [12.6, 23.2, 3, "75% Br 4p, 21% Ta 5d"], [12.9, 23.7, 1, "71% Br 4p, 24% Ta 5d"], [13.7, 18.7, 2, "78% Br 4p"], [24.1, 14.5, 7, "92% Br 4s"], [24.5, 13.3, 1, "84% Br 4s"], [46.6, 46.5, 3, "98% Ta 5p", "DFT's"], [47.3, 46.3, 3, "98% Ta 5p", "DFT's"], [81.4, 36.5, 2, "98% Ta 5s", "DFT's"]], "BEB_cross_section_Å²": {"8 eV": 0.102, "10 eV": 0.362, "12 eV": 1.11, "15 eV": 5.02, "20 eV": 10.8, "30 eV": 17.3, "50 eV": 21.5, "70 eV": 21.7, "100 eV": 20.3, "200 eV": 15.2, "500 eV": 8.51, "1000 eV": 5.06}, "its_peak": {"eV": 61, "Å²": 21.8}, "BEB_rate_coefficient_for_Maxwellian_electrons_m³_per_s": {"kT = 2 eV": 8.9e-16, "kT = 3 eV": 6.5e-15, "kT = 5 eV": 3.8e-14, "kT = 10 eV": 1.8e-13}, "agreement": "Its first level, at 7.20 eV, is 2% below ωB97M-V's vertical ionisation energy without its spin–orbit shift. Its peak is 15% above that on Hartree–Fock's levels, and its rate at kT = 3 eV is 37% above theirs."}, "in_ωB97M-V": {"dipole_moment_D": 0.0, "mean_polarisability_Å³": 19.6}, "atoms_in_ωB97X-D3(BJ)_Å": "Ta 0.000 0.000 0.000; Br 2.395 0.071 0.285; Br -0.348 -0.625 -2.304; Br -0.791 2.160 0.727; Br -1.251 -1.609 1.292", "run_times": ["ωB97X-D3(BJ) relaxations of a neutral species, with its vibrations, and its single points in four functionals and with spin–orbit coupling, and its ions at that structure, its Hartree–Fock orbitals and its dipole in small fields, in PySCF (5 atoms): 1,719 s on 8 vCPUs (AMD EPYC).", "ωB97X-D3(BJ) single points of a neutral and its cation, with the neutral's Hartree–Fock orbitals and G0W0 levels, in PySCF (5 atoms): 255 s on 8 vCPUs (Intel Xeon)."]}